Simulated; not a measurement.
{"formula": "Cs3Ta(O2)4", "space_group": "I-42m", "property": "electric field gradients and quadrupole couplings", "method": {"name": "r²SCAN", "program": "dft", "known_error": "In our tests on 74 crystals, 83 quadrupole couplings of various elements lay typically 10% from the measured ones, and within 25% four times in five, though small ones can be far off."}, "notes": ["The gradients are for atoms at rest. Vzz is the tensor's principal value of largest size. A coupling is the size of eQVzz/h, for the isotope's tabulated quadrupole moment Q (Stone, IAEA, INDC(NDS)-0833, 2021). A site's number counts its element's sites in the structure's order.", "Spin–orbit coupling is left out, which can move the gradients at and beside Ta. In our tests it moved some heavy elements' by next to nothing, and Bi's in Bi₂Se₃ by over half.", "The remaining notes are on the crystal's structure and ground state.", "In a wide-gap oxide of Ti, V, Nb, Ta, Mo or W, the gap in r²SCAN is typically 0 to 15% below the measured edge of absorption, by our tests."], "values": {"sites": {"Cs1": {"Vzz_1e21_V_per_m2": -0.5, "asymmetry": 0.0, "isotope": "133Cs", "quadrupole_coupling_size_MHz": 0.041, "highest_NQR_line_MHz": 0.009}, "Cs2": {"Vzz_1e21_V_per_m2": 12.2, "asymmetry": 0.0, "isotope": "133Cs", "quadrupole_coupling_size_MHz": 1.01, "highest_NQR_line_MHz": 0.217}, "Ta": {"Vzz_1e21_V_per_m2": -26.0, "asymmetry": 0.0, "isotope": "181Ta", "quadrupole_coupling_size_MHz": 1995, "highest_NQR_line_MHz": 427}, "O1": {"Vzz_1e21_V_per_m2": 27.7, "asymmetry": 0.37, "Vzz_axis": "towards a neighbouring O", "isotope": "17O", "quadrupole_coupling_size_MHz": 17.1, "highest_NQR_line_MHz": 5.01}, "O2": {"Vzz_1e21_V_per_m2": 29.6, "asymmetry": 0.28, "Vzz_axis": "towards a neighbouring O", "isotope": "17O", "quadrupole_coupling_size_MHz": 18.3, "highest_NQR_line_MHz": 5.41}}}, "structure": {"cell": {"a": 7.435, "c": 8.292}, "sites": [["Cs", "2a", 0, 0, 0], ["Cs", "4d", 0, 0.5, 0.25], ["Ta", "2b", 0, 0, 0.5], ["O", "8i", 0.1294, 0.1294, 0.3227], ["O", "8i", 0.1953, 0.1953, 0.4821]], "relaxed_in": "r²SCAN", "starting_structure": "a calculated one from the Materials Project"}, "ground_state": {"method": "r²SCAN", "program": "dft", "energy_above_hull_meV_per_atom": 102, "magnetic_order": "none"}, "notes_on_the_results": {"notes": ["By Löwdin's projections, O1's p orbital along the axis of Vzz holds 1.05 electrons, and the two across it 1.76 each on average; O2's p orbital along the axis of Vzz holds 1.02 electrons, and the two across it 1.78 each on average. These counts move charge from anions to cations, so they compare only between sites with like neighbours, and to about 0.03 electron. In our tests such counts followed large changes of a gradient, but not always those of about 10%."]}, "run_times": {"this_property": ["r²SCAN single point with electric field gradients (12 atoms, 192 k-points): 11 s on 4 vCPUs (AMD EPYC).", "r²SCAN single point (12 atoms, 192 k-points): 14 s on 4 vCPUs (AMD EPYC).", "Together these used 1.7 vCPU-minutes."]}}